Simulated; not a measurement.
{"title": "First ligand exchange, on hydroxylated monoclinic HfO₂(-111), with 2.3 terminal OH and 2.3 bridging OH per nm²: SiI₄ binds at O–H and loses I as HI", "sort": "first ligand exchange", "process": "Steps of this sort occur in a precursor's half-cycle of atomic layer deposition. These molecules and this surface are one of many combinations that were calculated for comparison, and need not be a working process.", "equation": "O–H* + SiI₄ → O–SiI₃* + HI", "notation": "A star marks what is bound to the surface.", "surface": "hydroxylated monoclinic HfO₂(-111), with 2.3 terminal OH and 2.3 bridging OH per nm²", "molecules": ["SiI₄, silicon tetraiodide", "HI, hydrogen iodide"], "series": [{"series": "on several surfaces: SiI₄ binds at X–H and loses I as HI", "what_changes": "the surface", "here": "hydroxylated monoclinic HfO₂(-111), with 2.3 terminal OH and 2.3 bridging OH per nm²"}, {"series": "on hydroxylated monoclinic HfO₂(-111), with 2.3 terminal OH and 2.3 bridging OH per nm²: MI₄ binds at O–H and loses I as HI", "what_changes": "the central atom M", "here": "Si"}, {"series": "on hydroxylated monoclinic HfO₂(-111), with 2.3 terminal OH and 2.3 bridging OH per nm²: SiL₄ binds at O–H and loses L as HL", "what_changes": "the ligand L", "here": "I"}, {"series": "on hydroxylated monoclinic HfO₂(-111), with 2.3 terminal OH and 2.3 bridging OH per nm²: a precursor of Si binds at O–H and loses I as HI", "what_changes": "the rest of the precursor", "here": "SiI₄"}], "method": {"slab": "The slab was cut from the bulk crystal, with 3 trilayers, of which the lowest is held. Water was split on it, at places that were sought with the learned potential PET-MAD and ranked in r²SCAN+rVV10. Its back has the same ending, which is held too. The cell has r²SCAN+rVV10's own lattice constants. A terminal OH can lean over to bridge two Hf at almost no change of energy, so an adsorbate can move it. On the like face of ZrO₂ every OH is bridging. For this record DFT relaxed all but the 45 held atoms of the slab's 126 (Hf₃₆H₁₂O₇₈), in a periodic cell of 11.87 by 12.09 Å at 114° (1.31 nm²) that is 27.5 Å high. Any DFT that went into making the slab beforehand, as for its lattice constants, was done in our DFT code, another plane-wave PAW code.", "dft": "Plane-wave PAW DFT in VASP 6.6.1, with a cutoff of 500 eV, the Γ point alone, Gaussian smearing of 0.01 eV and a dipole correction. Each gas is one molecule in a box, at the same cutoff. The PAW datasets are VASP's H_GW, Hf_sv_GW, I, O_GW_new and Si, whose projectors are applied in real space on slabs. Structures were converged on r²SCAN+rVV10's own forces, to 0.03 eV/Å unless a doubt says otherwise, by our optimiser, in which a learned potential only chooses the next point, or for some of this step's minima by a preconditioned L-BFGS on DFT's forces alone. Each energy is then a single point from a fresh start, with its total moment held at a whole number. Where a closed shell on a slab had orbitals that polarise easily, or a narrow gap, a start with opposed moments was tried too, and a triplet if that won, if the gap was narrow or, in r²SCAN+rVV10, if one atom had filled and empty levels close together. A molecule with a small gap was tried at other total moments. Other methods began from r²SCAN+rVV10's moments, and on a slab kept an open shell's total. The lowest state is given, and that search can miss a lower one. The values in HSE06-D3(BJ), rev-vdW-DF2 and RPBE are such single points on r²SCAN+rVV10's structures, and not those methods' own minima or saddles. RPBE has no dispersion term, so can put a state that dispersion binds, as it does a large adsorbed molecule, far too high. Short launches in RPBE start each run, seed its spins, and print the charges of r²SCAN+rVV10's orbitals, which they then hold still. Their energies and forces, of which VASP can warn, aren't used.", "search": "Paths were searched with the potential PET-MAD (PET-MAD-S 1.6, learned from r²SCAN without spin), with D3(BJ) added. From 16 choices of reacting atoms it relaxed 255 poses with the bonds half made, tried to climb from 37 of them to saddles, and drove the bonds from 20 other starts, and found 6 paths, repeats included. The choices were of these sorts: at an OH bonded to one Hf, with that group's own hydrogen; at an OH bonded to two Hf, with that group's own hydrogen; at an OH bonded to two Hf, with the proton of a neighbour, an OH bonded to one Hf; at an OH bonded to one Hf, with the proton of a neighbour, an OH bonded to two Hf; at an O atom bonded to three Hf, with the proton of a neighbour, an OH bonded to two Hf; at an O atom bonded to three Hf, with the proton of a neighbour, an OH bonded to one Hf. A second learned potential made 139 further searches for saddles and relaxed 200 poses of the adsorbed gas. The path that is given began as the second potential's proposal. 7 of the lowest paths were then tried in DFT. The record gives one that runs downhill from the gas if there is one, and otherwise the lowest, preferring those without side reactions. Each saddle has a negative curvature in DFT, and was followed down on both sides. A lower path, or another reaction altogether, may exist. Any barrier between the gas and the path's start wasn't searched for in DFT. For the product, DFT also began from a like step's form, with this step's elements put in and relaxed on a learned potential.", "zero_point_terms": "They are harmonic, from the vibrations of 12 atoms at and around the reacting bonds, with all the others held. Each is for r²SCAN+rVV10's own states, and needn't suit a method whose value is between others. DFT's are from central differences of 0.03 Å, which soften the turning of an X–H, so that a free H₂'s or HF's reads up to about 200i cm⁻¹. "}, "known_errors": ["This sort of step missed our check against measurements. Against 4 measured apparent activation energies, of silanes with silica's OH and of water with Al–CH₃, with zero-point terms added, r²SCAN+rVV10 was off by 0.27 eV on average (31% of their mean size), and too low in 2. On the same structures the error was 0.26 eV (30%) in HSE06-D3(BJ), 0.28 eV (33%) in rev-vdW-DF2, 0.48 eV (56%) in RPBE. Of 5 differences over 0.3 eV between those cases, r²SCAN+rVV10 had the right sign in 3, and was off by 0.45 eV (55%) on average. One reference was measured in supercritical CO₂, and one is our slope through two measured rates. No barrier of a metal precursor, or on a nitride, was checked. As a rough test of energies, one molecule's ligand exchanges in r²SCAN+rVV10 released this share of a whole cycle's measured heat, which includes the film's condensation: 72% for Al₂O₃. These checks, and any counts of repeated searches, are from calculations in our DFT code, another code. On our DFT code's structures for 81 cases, VASP's barriers and energies differed from that code's by a mean 0.016 eV in r²SCAN+rVV10 (1.4% of their mean size), by 0.009 eV or less in HSE06-D3(BJ) and RPBE (under 1%), and by 0.031 eV in rev-vdW-DF2 (3%). In the 38 quickest of 64 cases that were repeated whole, r²SCAN+rVV10's values differed by a median 0.013 eV (1%). But three of those searches ended with another path or site, and had values up to fourfold, or 1.5 eV, apart.", "In 97 random steps of this kind, searched with one potential, a second search with twice the tries found a path more than 0.1 eV lower, or one with no barrier, in 16, where barriers averaged 0.9 eV. Three slower ones hadn't ended, and neither search can find a mechanism that wasn't among its routes.", "In our DFT code, a finer k-mesh moved barriers and reaction energies by under 0.01 eV on average (under 1%), and by 0.17 eV at most.", "Energies are electronic ones, extrapolated to no smearing, with no zero-point, thermal or entropy terms and no spin–orbit coupling. They hold for this slab and coverage, and the slab's size wasn't varied for this case."], "doubts": ["Some of these results are doubtful; see the notes after them."], "reacting_bonds": {"site_and_mechanism": "at an OH bonded to one Hf, with the proton of a neighbour, an OH bonded to two Hf", "bonds_to_form": ["H118–I128", "Si127–O121"], "bonds_to_break": ["O115–H118", "Si127–I128"], "pairs_that_the_search_drew_together": ["H124–O115"], "bonds_free_to_break_or_stay": ["O121–H124"]}, "outcome": "Two saddles were found on the path. The path's largest rise is from intermediate 1 to the products apart.", "values": [{"quantity": "barrier", "definition": "The energy of saddle 2 less that of intermediate 1. It's the path's largest rise from a minimum to a later saddle.", "eV": {"r²SCAN+rVV10": 0.7, "HSE06-D3(BJ)": 0.77, "rev-vdW-DF2": 0.6, "RPBE": 0.4}, "agreement": "The slab's 3 methods with dispersion span 0.17 eV, or 24% of r²SCAN+rVV10's value.", "zero_point_term_to_add_eV": {"r²SCAN+rVV10": -0.14}}, {"quantity": "saddle's energy from the gas", "definition": "The energy of saddle 1 less that of the reactants apart. It's negative where the saddle lies below the gas's level.", "eV": {"r²SCAN+rVV10": -1.16, "HSE06-D3(BJ)": -1.69, "rev-vdW-DF2": -1.01, "RPBE": 0.57}, "agreement": "The slab's 3 methods with dispersion agree on the sign, and span 0.68 eV, or 59% of r²SCAN+rVV10's value. RPBE, without dispersion, has the opposite sign to r²SCAN+rVV10.", "zero_point_term_to_add_eV": {"r²SCAN+rVV10": 0.01}}, {"quantity": "reverse barrier, out of an earlier well", "definition": "The energy of saddle 1 less that of intermediate 1. It's the largest such rise on the way back from the path's end. Intermediate 1 comes before the step's own change is complete, and from the path's end back to it the largest rise is only 0.07 eV in r²SCAN+rVV10.", "eV": {"r²SCAN+rVV10": 1.23, "HSE06-D3(BJ)": 1.26, "rev-vdW-DF2": 1.05, "RPBE": 0.89}, "agreement": "The slab's 3 methods with dispersion span 0.21 eV, or 17% of r²SCAN+rVV10's value.", "zero_point_term_to_add_eV": {"r²SCAN+rVV10": -0.01}}, {"quantity": "largest rise", "definition": "Each method's own largest rise from one state to a later one, between the reactants and the products, among the states that it calculated. In r²SCAN+rVV10 it's from intermediate 1 to the products apart.", "eV": {"r²SCAN+rVV10": 1.14, "HSE06-D3(BJ)": 1.35, "rev-vdW-DF2": 1.01, "RPBE": 0.57}, "agreement": "The slab's 3 methods with dispersion span 0.34 eV, or 30% of r²SCAN+rVV10's value.", "zero_point_term_to_add_eV": {"r²SCAN+rVV10": -0.16}}, {"quantity": "adsorption energy", "definition": "The energy of the adsorbed complex less that of the reactants apart. It's negative where the gas binds. In that state O121–Si127 formed already, though none of the step's bonds has parted. The value includes a change of the surface's own, in which Hf107–O121 parted. Places near the reacting sites were searched, and DFT also began from the lowest pose of a separate search over the whole face.", "eV": {"r²SCAN+rVV10": -1.31, "HSE06-D3(BJ)": -1.88, "rev-vdW-DF2": -1.11, "RPBE": 0.43}, "agreement": "The slab's 3 methods with dispersion agree on the sign, and span 0.77 eV, or 59% of r²SCAN+rVV10's value. RPBE, without dispersion, has the opposite sign to r²SCAN+rVV10.", "zero_point_term_to_add_eV": {"r²SCAN+rVV10": -0.01}}, {"quantity": "reaction energy", "definition": "The energy of the products apart less that of the reactants apart. It's negative where the step releases energy. The surface after was relaxed from this path's end, and may not be in its lowest form.", "eV": {"r²SCAN+rVV10": -1.25, "HSE06-D3(BJ)": -1.59, "rev-vdW-DF2": -1.06, "RPBE": -0.17}, "agreement": "The slab's 3 methods with dispersion agree on the sign, and span 0.53 eV, or 42% of r²SCAN+rVV10's value. RPBE, without dispersion, has the same sign as r²SCAN+rVV10.", "zero_point_term_to_add_eV": {"r²SCAN+rVV10": -0.14}}, {"quantity": "reaction energy to the lowest product found", "definition": "The same equation's energy, to the lowest product found, which DFT relaxed from a form that this or a like step had reached. This case's series take this value. Its route or site, before it relaxed: on the path's own O, with two I resting on Hf. In it O121 is bonded to Si127 and Hf97; Si127 is bonded to O121, I130, I131 and I129.", "eV": {"r²SCAN+rVV10": -1.39, "HSE06-D3(BJ)": -1.75, "rev-vdW-DF2": -1.2, "RPBE": -0.18}, "agreement": "The slab's 3 methods with dispersion agree on the sign, and span 0.55 eV, or 40% of r²SCAN+rVV10's value. RPBE, without dispersion, has the same sign as r²SCAN+rVV10."}, {"quantity": "reaction energy before anything leaves", "definition": "The energy of the path's end less that of the reactants apart.", "eV": {"r²SCAN+rVV10": -1.76, "HSE06-D3(BJ)": -2.25, "rev-vdW-DF2": -1.52, "RPBE": 0.01}, "agreement": "The slab's 3 methods with dispersion agree on the sign, and span 0.73 eV, or 41% of r²SCAN+rVV10's value.", "zero_point_term_to_add_eV": {"r²SCAN+rVV10": -0.11}}, {"quantity": "desorption energy of what leaves", "definition": "The energy of the products apart less that of the path's end. It includes the surface's relaxation afterwards, and no barrier to it was searched for.", "eV": {"r²SCAN+rVV10": 0.51, "HSE06-D3(BJ)": 0.66, "rev-vdW-DF2": 0.47, "RPBE": -0.17}, "agreement": "The slab's 3 methods with dispersion agree on the sign, and span 0.19 eV, or 37% of r²SCAN+rVV10's value. RPBE, without dispersion, has the opposite sign to r²SCAN+rVV10.", "zero_point_term_to_add_eV": {"r²SCAN+rVV10": -0.04}}], "rate_constants": {"about": "log₁₀ of rates in s⁻¹ over one saddle at one site, by harmonic transition-state theory. Each takes its method's energies, and r²SCAN+rVV10's quantum vibrations of the atoms that the zero-point terms cover, with those under 50 cm⁻¹ raised to that. The spread is that of the methods with dispersion. It isn't the whole error, since tunnelling, other paths, anharmonic motion and the other atoms' entropy are left out. None is given where a barrier is too low for the theory, or from a molecule that the method binds by under 3kT. They haven't been checked against measurements, and aren't rates of growth or etching.", "tables": [{"of": "From intermediate 1 over saddle 2. Another stretch of the step rises by more than this barrier, so the whole step can be slower.", "rates": [{"celsius": 100, "log10_per_second": {"r²SCAN+rVV10": 5.1, "HSE06-D3(BJ)": 4.1, "rev-vdW-DF2": 6.4, "RPBE": 9.2}, "spread_in_decades": 2.3}, {"celsius": 200, "log10_per_second": {"r²SCAN+rVV10": 6.8, "HSE06-D3(BJ)": 6.0, "rev-vdW-DF2": 7.8, "RPBE": 10.0}, "spread_in_decades": 1.8}, {"celsius": 300, "log10_per_second": {"r²SCAN+rVV10": 7.9, "HSE06-D3(BJ)": 7.3, "rev-vdW-DF2": 8.8, "RPBE": 10.6}, "spread_in_decades": 1.5}, {"celsius": 400, "log10_per_second": {"r²SCAN+rVV10": 8.7, "HSE06-D3(BJ)": 8.2, "rev-vdW-DF2": 9.4, "RPBE": 11.0}, "spread_in_decades": 1.2}]}, {"of": "Backwards from intermediate 1 over saddle 1.", "rates": [{"celsius": 100, "log10_per_second": {"r²SCAN+rVV10": -4.7, "HSE06-D3(BJ)": -5.1, "rev-vdW-DF2": -2.3, "RPBE": null}, "spread_in_decades": 2.8}, {"celsius": 200, "log10_per_second": {"r²SCAN+rVV10": -1.2, "HSE06-D3(BJ)": -1.5, "rev-vdW-DF2": 0.7, "RPBE": null}, "spread_in_decades": 2.2}, {"celsius": 300, "log10_per_second": {"r²SCAN+rVV10": 1.1, "HSE06-D3(BJ)": 0.8, "rev-vdW-DF2": 2.6, "RPBE": null}, "spread_in_decades": 1.8}, {"celsius": 400, "log10_per_second": {"r²SCAN+rVV10": 2.7, "HSE06-D3(BJ)": 2.5, "rev-vdW-DF2": 4.0, "RPBE": null}, "spread_in_decades": 1.5}]}]}, "notes": ["The search met a form of the surface 0.03 eV below the one that it began from, and energies count from the lower. A state that doesn't share that form may be too high by about as much.", "HSE06-D3(BJ)'s exact exchange is on VASP's coarser grid (PRECFOCK = Fast). "], "states": {"about": "All of these are r²SCAN+rVV10's, unless a key names another method. An atom's number is its place in the cell, and a bonded neighbour is any atom within about 1.3 times the sum of the covalent radii, which at a saddle can be a mere contact. Energies count from the surface before the step, with any arriving gas far away. An imaginary wavenumber is from DFT's curvature along a direction that the optimiser's model gave, so its size is roughly a lower limit. Stiff vibrations are the harmonic ones above 1300 cm⁻¹, of the atoms around the reacting bonds alone. A slab's gap and edges are those of the whole thin slab at its k-points, surface states and underside included, so they aren't the material's own. Where a molecule has no bound empty level, its LUMO is a state of its box. The dipole is the whole cell's, and is positive where its positive end is on top. Bader's charges are from VASP's smooth valence density, in basins that critic2 found, and in tests lay up to 0.23 e from those of our DFT code (about 6% of Si's, and 10% of H's). ", "in_order": [{"state": "the surface before the step", "is": "a minimum", "lengths_Å": {"O115–H118": 0.97, "H124–O115": 5.43, "O121–H124": 0.96}, "stiff_vibrations_per_cm": [3750, 3764], "bonded_neighbours_Å": {"O115": "H118 0.97, Hf108 2.15, Hf92 2.20", "H118": "O115 0.97", "O121": "H124 0.96, Hf97 2.19, Hf107 2.29", "H124": "O121 0.96"}, "bader_charges_e": {"O115": -1.31, "H118": 0.64, "O121": -1.29, "H124": 0.61}, "gap_eV": {"r²SCAN+rVV10": 4.8, "HSE06-D3(BJ)": 5.86}, "band_edges_from_the_vacuum_eV": {"r²SCAN+rVV10": {"highest_filled": -6.82, "lowest_empty": -2.02}, "HSE06-D3(BJ)": {"highest_filled": -7.53, "lowest_empty": -1.67}}, "dipole_e_Å": 0.14}, {"state": "the arriving gas", "is": "a molecule of SiI₄", "lengths_Å": {"Si127–I128": 2.44}, "bonded_neighbours_Å": {"Si127": "I129 2.44, I130 2.44, I131 2.44, I128 2.44", "I128": "Si127 2.44"}, "bader_charges_e": {"Si127": 1.9, "I128": -0.48}, "homo_lumo_gap_eV": {"r²SCAN+rVV10": 3.62, "HSE06-D3(BJ)": 4.26}}, {"state": "the adsorbed complex", "is": "a minimum off the path, the lowest that was found with the gas whole, which may lie at another site", "energy_eV": -1.31, "lengths_Å": {"Si127–I128": 2.92, "Si127–O121": 1.7, "I128–Hf107": 3.11}, "stiff_vibrations_per_cm": [3198, 3793], "bonded_neighbours_Å": {"Hf107": "O96 2.03, O83 2.07, O116 2.14, O85 2.17, O114 2.21, O109 2.27, I128 3.11", "O121": "H124 1.00, Si127 1.70, Hf97 2.32", "Si127": "O121 1.70, I129 2.45, I130 2.47, I131 2.61, I128 2.92", "I128": "Si127 2.92, Hf107 3.11"}, "bader_charges_e": {"Hf107": 2.63, "O121": -1.52, "Si127": 2.08, "I128": -0.51, "sum over the atoms from the gas": 0.18}, "gap_eV": {"r²SCAN+rVV10": 2.7, "HSE06-D3(BJ)": 3.35}, "dipole_e_Å": -0.31, "other_bonds_since_the_reactants": "Hf101–I131 and Hf107–I128 formed, and Hf107–O121 parted"}, {"state": "the path's start", "is": "a minimum", "energy_eV": -1.22, "lengths_Å": {"H118–I128": 3.0, "Si127–O121": 1.74, "O115–H118": 0.97, "Si127–I128": 2.53, "H124–O115": 1.75, "O121–H124": 1.0}, "other_bonds_since_the_reactants": "Hf101–I129 and Hf107–I131 formed, and Hf107–O121 parted"}, {"state": "saddle 1", "is": "a saddle", "energy_eV": -1.16, "lengths_Å": {"H118–I128": 2.66, "Si127–O121": 1.71, "O115–H118": 0.97, "Si127–I128": 2.6, "H124–O115": 1.68, "O121–H124": 1.0}, "angles_deg": {"O115–H118–I128": 123, "Si127–I128–H118": 94, "I128–Si127–O121": 92, "H124–O121–Si127": 113}, "stiff_vibrations_per_cm": [2987, 3635], "bonded_neighbours_Å": {"O115": "H118 0.97, Hf108 2.18, Hf92 2.21", "H118": "O115 0.97", "O121": "H124 1.00, Si127 1.71, Hf97 2.33", "H124": "O121 1.00", "Si127": "O121 1.71, I129 2.53, I130 2.56, I128 2.60, I131 2.69", "I128": "Si127 2.60"}, "bader_charges_e": {"O115": -1.35, "H118": 0.64, "O121": -1.51, "H124": 0.69, "Si127": 2.0, "I128": -0.49}, "gap_eV": {"r²SCAN+rVV10": 2.31, "HSE06-D3(BJ)": 2.97}, "dipole_e_Å": -0.49, "other_bonds_since_the_reactants": "Hf101–I129 and Hf107–I131 formed, and Hf107–O121 parted"}, {"state": "intermediate 1", "is": "a minimum", "energy_eV": -2.39, "lengths_Å": {"H118–I128": 2.67, "Si127–O121": 1.59, "O115–H118": 0.98, "Si127–I128": 4.41, "H124–O115": 1.03, "O121–H124": 1.54}, "stiff_vibrations_per_cm": [1638, 2555, 3523], "bonded_neighbours_Å": {"O115": "H118 0.98, H124 1.03, Hf92 2.27, Hf108 2.42", "H118": "O115 0.98", "O121": "Si127 1.59, Hf97 2.16", "H124": "O115 1.03", "Si127": "O121 1.59, I130 2.43, I129 2.47, I131 2.48", "I128": "Hf108 2.96"}, "bader_charges_e": {"O115": -1.38, "H118": 0.67, "O121": -1.51, "H124": 0.7, "Si127": 2.34, "I128": -0.63}, "gap_eV": {"r²SCAN+rVV10": 2.97, "HSE06-D3(BJ)": 3.62}, "dipole_e_Å": -0.21, "other_bonds_since_the_reactants": "Hf101–I129, Hf107–I131 and Hf108–I128 formed, and Hf107–O121 parted"}, {"state": "saddle 2", "is": "a saddle", "energy_eV": -1.69, "lengths_Å": {"H118–I128": 1.66, "Si127–O121": 1.58, "O115–H118": 1.81, "Si127–I128": 4.57, "H124–O115": 0.98, "O121–H124": 1.86}, "angles_deg": {"O115–H118–I128": 144, "Si127–I128–H118": 64, "I128–Si127–O121": 76, "H124–O121–Si127": 122}, "stiff_vibrations_per_cm": [1866, 3438], "bonded_neighbours_Å": {"O115": "H124 0.98, Hf92 2.18, Hf108 2.21", "H118": "I128 1.66", "O121": "Si127 1.58, Hf97 2.11", "H124": "O115 0.98", "Si127": "O121 1.58, I130 2.43, I129 2.47, I131 2.48", "I128": "H118 1.66, Hf108 3.44"}, "bader_charges_e": {"O115": -1.35, "H118": 0.1, "O121": -1.51, "H124": 0.68, "Si127": 2.35, "I128": -0.08}, "gap_eV": {"r²SCAN+rVV10": 3.79, "HSE06-D3(BJ)": 4.48}, "dipole_e_Å": -0.01, "other_bonds_since_the_reactants": "Hf107–I131 and Hf108–I128 formed, and Hf107–O121 parted"}, {"state": "the path's end", "is": "a minimum", "energy_eV": -1.76, "lengths_Å": {"H118–I128": 1.62, "Si127–O121": 1.57, "O115–H118": 3.16, "Si127–I128": 4.43, "H124–O115": 0.97, "O121–H124": 1.98}, "stiff_vibrations_per_cm": [2294, 3576], "bonded_neighbours_Å": {"O115": "H124 0.97, Hf92 2.14, Hf108 2.16", "H118": "I128 1.62", "O121": "Si127 1.57, Hf97 2.10", "H124": "O115 0.97", "Si127": "O121 1.57, I130 2.44, I129 2.47, I131 2.48", "I128": "H118 1.62, Hf108 3.22"}, "bader_charges_e": {"O115": -1.34, "H118": -0.03, "O121": -1.5, "H124": 0.66, "Si127": 2.35, "I128": 0.1}, "gap_eV": {"r²SCAN+rVV10": 3.84, "HSE06-D3(BJ)": 4.53}, "dipole_e_Å": 0.13, "other_bonds_since_the_reactants": "Hf107–I131 and Hf108–I128 formed, and Hf107–O121 parted"}, {"state": "the surface after the step", "is": "a minimum", "lengths_Å": {"Si127–O121": 1.58, "H124–O115": 0.98, "O121–H124": 1.89}, "stiff_vibrations_per_cm": [3513], "bonded_neighbours_Å": {"O115": "H124 0.98, Hf108 2.14, Hf92 2.17", "O121": "Si127 1.58, Hf97 2.10", "H124": "O115 0.98", "Si127": "O121 1.58, I130 2.43, I131 2.47, I129 2.48"}, "bader_charges_e": {"O115": -1.35, "O121": -1.51, "H124": 0.68, "Si127": 2.35}, "gap_eV": {"r²SCAN+rVV10": 3.85, "HSE06-D3(BJ)": 4.53}, "band_edges_from_the_vacuum_eV": {"r²SCAN+rVV10": {"highest_filled": -6.84, "lowest_empty": -2.99}, "HSE06-D3(BJ)": {"highest_filled": -7.31, "lowest_empty": -2.77}}, "dipole_e_Å": -0.03, "other_bonds_since_the_reactants": "Hf101–I129 formed, and Hf107–O121 parted"}, {"state": "the leaving gas", "is": "a molecule of HI", "lengths_Å": {"H118–I128": 1.61}, "stiff_vibrations_per_cm": [2342], "bonded_neighbours_Å": {"H118": "I128 1.61", "I128": "H118 1.61"}, "bader_charges_e": {"H118": -0.04, "I128": 0.04}, "homo_lumo_gap_eV": {"r²SCAN+rVV10": 5.61, "HSE06-D3(BJ)": 6.2}}]}, "structures": {"about": "Positions in Å of the reacting groups and the atoms that hold them, with the vacuum along +z. The slab is periodic in its plane, so two bonded atoms may be printed a cell apart. The minima and saddles are r²SCAN+rVV10's.", "the path's start": "Hf92 7.75 5.34 14.47; Hf97 8.27 9.31 14.69; Hf101 5.15 10.55 14.90; Hf107 11.24 10.85 15.11; Hf108 4.96 7.15 15.00; O115 6.68 6.41 16.12; H118 6.60 5.85 16.90; O121 8.02 8.68 16.82; H124 7.50 7.84 16.70; Si127 7.98 9.22 18.47; I128 8.18 6.82 19.26; I129 5.66 10.30 18.06; I130 7.93 10.11 20.92; I131 10.00 10.75 18.03", "saddle 1": "Hf92 7.76 5.34 14.46; Hf97 8.28 9.31 14.72; Hf101 5.15 10.56 14.89; Hf107 11.24 10.86 15.12; Hf108 4.96 7.15 14.99; O115 6.69 6.37 16.08; H118 6.57 5.84 16.89; O121 8.01 8.54 16.90; H124 7.49 7.70 16.72; Si127 7.76 9.16 18.48; I128 6.92 6.85 19.33; I129 5.69 10.56 18.09; I130 8.21 9.84 20.91; I131 9.78 10.84 17.88", "saddle 2": "Hf92 7.74 5.34 14.48; Hf97 8.27 9.29 14.73; Hf101 5.16 10.57 14.84; Hf107 11.26 10.84 15.09; Hf108 4.97 7.16 15.06; O115 6.72 6.35 16.13; H118 5.69 6.17 17.61; O121 8.05 8.74 16.75; H124 7.25 7.09 16.50; Si127 8.10 9.45 18.16; I128 4.39 6.80 18.43; I129 6.09 10.87 18.40; I130 8.22 7.85 19.99; I131 10.12 10.89 18.32", "the path's end": "Hf92 7.74 5.34 14.49; Hf97 8.26 9.29 14.73; Hf101 5.15 10.58 14.83; Hf107 11.26 10.83 15.09; Hf108 4.99 7.15 15.08; O115 6.72 6.33 16.09; H118 4.92 5.94 18.66; O121 8.04 8.81 16.77; H124 7.23 7.02 16.56; Si127 8.11 9.51 18.18; I128 4.25 7.35 18.22; I129 6.19 11.04 18.44; I130 8.13 7.87 19.99; I131 10.20 10.84 18.37"}, "notes_on_the_results": {"doubts": ["As the surface before the step was relaxed, Hf107–O121 formed, so it may differ from its description.", "At saddle 1 none of the step's own bonds is clearly forming or breaking: each is either well beyond a bond's length or little changed by the unstable mode, in which I128 moves most. So it's either a very loose saddle or that of another motion on the way, such as a group's turning. Values that rest on it are this path's, and a better path may lie lower.", "The barrier counts from a well 1.08 eV below the whole adsorbed gas, in which a ligand has passed to the surface (Hf108–I128 formed). It isn't that of a direct exchange."]}, "run_times": ["search for the step's paths with the learned potential PET-MAD and D3(BJ) (131 atoms): 9,450 s on 16 vCPUs (Intel Xeon).", "first guesses at the step's saddles with the learned potential PET-MAD and D3(BJ) (131 atoms): 318 s on 16 vCPUs (Intel Xeon).", "searches for saddles and their ends with a learned potential, and not DFT, 3 runs (131 atoms): 23 to 474 s each on one shared H100.", "turning groups about their bonds, with no energies: 5 s on 4 vCPUs (AMD EPYC).", "relaxations with a learned potential, and not DFT, 2 runs (129 to 131 atoms): 19 to 26 s each on one shared H100.", "checks of the proposed structures with the learned potential PET-MAD and D3(BJ), 2 runs (131 atoms): 34 to 290 s each on 8 vCPUs (AMD EPYC).", "r²SCAN+rVV10 relaxation in VASP, with the learned potential PET-MAD choosing the steps (126 atoms): 1,140 s on 16 vCPUs (Intel Xeon).", "r²SCAN+rVV10 single point in VASP, after a rough start in RPBE, 18 runs (126 to 131 atoms): 395 to 1,386 s each on 32 vCPUs (AMD EPYC, Intel Xeon).", "r²SCAN+rVV10 relaxation of a molecule in VASP, with the learned potential PET-MAD choosing the steps, 2 runs (2 to 5 atoms): 70 to 199 s each on 8 vCPUs (AMD EPYC, Intel Xeon).", "r²SCAN+rVV10 single point of a molecule in VASP, after a rough start in RPBE, 2 runs (2 to 5 atoms): 92 to 610 s each on 8 vCPUs (AMD EPYC).", "r²SCAN+rVV10 search for saddles and their ends in VASP, with the learned potential PET-MAD choosing the steps, 2 runs (131 atoms): 5,860 to 16,135 s each on 32 vCPUs (AMD EPYC, Intel Xeon).", "r²SCAN+rVV10 relaxation in VASP, with the learned potential PET-MAD choosing the steps, 11 runs (126 to 131 atoms): 535 to 2,091 s each on 32 vCPUs (AMD EPYC, Intel Xeon).", "search for the lowest product with the learned potential PET-MAD and D3(BJ) (131 atoms): 422 s on 16 vCPUs (AMD EPYC).", "relaxations with the learned potential PET-MAD and D3(BJ) (129 atoms): 68 s on 16 vCPUs (Intel Xeon).", "r²SCAN+rVV10 relaxation in VASP, by a preconditioned L-BFGS (129 atoms): 2,837 s on 32 vCPUs (AMD EPYC).", "rev-vdW-DF2 single point in VASP, after a rough start in RPBE, 8 runs (126 to 131 atoms): 320 to 1,232 s each on 16 vCPUs (AMD EPYC, Intel Xeon).", "RPBE single point in VASP, after a rough start in RPBE, 8 runs (126 to 131 atoms): 232 to 1,416 s each on 16 vCPUs (AMD EPYC, Intel Xeon).", "HSE06-D3(BJ) single point in VASP, after a rough start in RPBE, 8 runs (126 to 131 atoms): 1,270 to 13,584 s each on 32 vCPUs (AMD EPYC, Intel Xeon).", "rev-vdW-DF2 single point of a molecule in VASP, after a rough start in RPBE, 2 runs (2 to 5 atoms): 51 to 1,638 s each on 8 vCPUs (Intel Xeon).", "RPBE single point of a molecule in VASP, after a rough start in RPBE, 2 runs (2 to 5 atoms): 16 to 486 s each on 8 vCPUs (AMD EPYC).", "HSE06-D3(BJ) single point of a molecule in VASP, after a rough start in RPBE, 2 runs (2 to 5 atoms): 37 to 39 s each on 8 vCPUs (AMD EPYC, Intel Xeon).", "r²SCAN+rVV10 force constants by finite differences in VASP, 7 runs (126 to 131 atoms): 6,470 to 10,595 s each on 32 vCPUs (AMD EPYC, Intel Xeon).", "r²SCAN+rVV10 force constants by finite differences in VASP, 2 runs (2 to 5 atoms): 452 to 976 s each on 8 vCPUs (AMD EPYC, Intel Xeon)."]}